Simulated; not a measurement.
{"formula": "CsRb2InBi2", "space_group": "Ibam", "property": "orbital make-up of the electronic states", "method": {"name": "r²SCAN+rVV10, with Löwdin's projections of the states", "program": "our DFT code", "known_error": "In our tests on 61 crystals, our DFT code and VASP agreed within 0.05 eV on a centre and 1 point on a share nine times in ten, but another choice of orbitals often changes a share by 10 to 60% of itself, and typically moves a centre by 0.1 eV, or by 0.3 for an early metal's d and 0.7 for a metal's p."}, "notes": ["Our DFT code projects the states on free atoms' orbitals, made orthogonal by Löwdin's method, and our own script averages over energy, so counts and shares are approximate.", "A shell's centre is the mean energy of the middle 80% of its filled states, over all its element's atoms, and its marks are the means around their 10% and 90% points. Its count includes its share of the bonds, so a formally empty shell has one too.", "Energies are from the valence-band top, and states are counted down to −17 eV. A shell may have gaps between its marks, so its centre is a mean and needn't be a level. Weight in a distant band can pull a mark far out, and the centre too.", "The shares of the highest filled and the lowest empty state are means over any states that are degenerate with them. Those within 0.3 eV can differ, since a flatter band nearby can outweigh that state.", "The empty d shell of Cs isn't projected on, so the other atoms' shares take in part of that weight.", "These states are calculated without spin–orbit coupling, which would split Bi 6p, Cs 5p, In 5p and Rb 4p, and could mix or swap the make-up of the band edges.", "The remaining notes are on the crystal's structure and ground state.", "The ground state's two gaps alone don't show whether spin–orbit coupling has inverted the bands.", "Without spin–orbit coupling, the gap in r²SCAN+rVV10 of a compound of Pb, Bi or Po can be far wider than the real one, as it is in PbTe and Bi₂Te₃.", "With spin–orbit coupling a gap in r²SCAN+rVV10 is usually too narrow, unless the bands are inverted, so it needn't be nearer the real one than the gap without."], "caution": "Some of these results are doubtful; see the notes after them.", "structure": {"cell": {"a": 9.364, "b": 15.472, "c": 7.74}, "sites": [["Cs", "4a", 0, 0, 0.25], ["Rb", "8j", 0.1888, 0.3269, 0], ["In", "4b", 0.5, 0, 0.25], ["Bi", "8j", 0.1821, 0.599, 0]], "relaxed_in": "r²SCAN+rVV10", "starting_structure": "a calculated one from the Alexandria database"}, "values": {"filled_shells": {"Cs 5p": {"electrons_per_atom": 6.0, "centre_eV": -9.92, "lower_mark_eV": -10.5, "upper_mark_eV": -9.4}, "Rb 4p": {"electrons_per_atom": 6.0, "centre_eV": -12.21, "lower_mark_eV": -12.3, "upper_mark_eV": -12.1}, "In 5s": {"electrons_per_atom": 1.2, "centre_eV": -4.92, "lower_mark_eV": -8.8, "upper_mark_eV": -4.5}, "In 5p": {"electrons_per_atom": 1.9, "centre_eV": null, "lower_mark_eV": null, "upper_mark_eV": -0.9}, "Bi 6s": {"electrons_per_atom": 1.7, "centre_eV": -9.85, "lower_mark_eV": -10.6, "upper_mark_eV": -7.7}, "Bi 6p": {"electrons_per_atom": 4.1, "centre_eV": -1.0, "lower_mark_eV": -3.5, "upper_mark_eV": -0.2}}, "shares_within_0.3_eV_of_the_valence_band_top_percent": {"Bi 6p": 90, "In 5p": 1, "the rest": 9}, "shares_within_0.3_eV_of_the_conduction_band_bottom_percent": {"Bi 6p": 22, "Bi 6s": 15, "In 5s": 2, "the rest": 60}, "shares_of_the_highest_filled_state_percent": {"Bi 6p": 94, "the rest": 6}, "shares_of_the_lowest_empty_state_percent": {"Bi 6s": 18, "Bi 6p": 8, "In 5s": 2, "the rest": 72}}, "ground_state": {"method": "r²SCAN+rVV10", "program": "our DFT code", "energy_above_hull_meV_per_atom": 24, "magnetic_order": "none"}, "notes_on_the_results": {"notes": ["Part of In 5p lies far down, among the s bands, which pull its lower mark down to −10.2 eV, and can pull its centre too, which comes out at −3.04 eV, so neither is given as a value.", "The highest energy at which Cs 5p holds most of the states is −9.33 eV, with no empty range between that and the next filled states. The highest energy at which Rb 4p holds most of the states is −12.08 eV, and the next band begins 1.30 eV above that.", "The rest of the states lies in shells that aren't named, such as most elements' outer s, or in no orbital, as between the atoms. At the conduction-band bottom it is so large that the named shells are a poor description. Most metals' empty p shells aren't projected on, so their neighbours' counts and shares take in part of that weight."]}, "run_times": {"this_property": ["Our DFT code, r²SCAN+rVV10 single point with density of states (12 atoms, 5×5×5 k-mesh, 8×8×8 k-mesh for the density of states): 40 s on 16 vCPUs (AMD EPYC)."]}}